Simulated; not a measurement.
{"formula": "Fe2VGa", "space_group": "P4/mmm", "property": "magnetocrystalline anisotropy and orbital moments", "method": {"name": "r²SCAN with spin–orbit coupling, in the projected form, by second variation, summed by tetrahedra, without the spins' canting", "program": "dft", "known_error": "On 20 ferromagnetic metals in our tests, given their measured structures and orders, it had the measured easy direction for 16 and the anisotropy constant within a factor of two for 10, but another order can reverse its sign. r²SCAN has no unique form for spins that can tilt. On 60 random magnets with small cells, in the DFT code but with smearing, older PAW data and coarser k-meshes, the spin–orbit part in its multicollinear form, which we trust less, differed from the projected form's by a median of 21%, and had the other sign for 6."}, "notes": ["The anisotropy is for 0 K, and includes the dipolar energy. We haven't tested the orbital moments against measurements.", "The remaining notes are on the crystal's structure and ground state.", "r²SCAN puts the magnetic metals Cr, Fe and Co too low in energy beside many of their compounds, so one that has been made can seem unstable, most of all where that element is among its competing phases.", "r²SCAN can give a metal moments that are too large, or that the real one lacks, and can choose the wrong order."], "caution": "The crystal's structure or ground state is in some doubt; see the notes after the results.", "values": {"anisotropy_constant_MJ_per_m3": 0.6, "anisotropy_energy_meV_per_magnetic_atom": 0.091, "easy_axis": "c", "direction_is_clear_of_the_k_point_error": true, "orbital_moments_μB": {"spins along c": {"Fe": 0.044}, "spins along a": {"Fe": 0.043}}}, "structure": {"cell": {"a": 4.046, "c": 2.99}, "sites": [["Fe", "2e", 0, 0.5, 0.5], ["V", "1a", 0, 0, 0], ["Ga", "1c", 0.5, 0.5, 0]], "relaxed_in": "r²SCAN", "starting_structure": "a calculated one from the Open Quantum Materials Database"}, "ground_state": {"method": "r²SCAN", "program": "dft", "energy_above_hull_meV_per_atom": 78, "magnetic_order": "antiferromagnetic"}, "notes_on_the_results": {"notes": ["In the calculated order, spins are parallel out to 2.86 Å, and opposed in all of the Fe–Fe pairs at 2.99 Å and in none at 4.05 Å. The real crystal's pattern can be another.", "Spin–orbit coupling is added to the collinear state by second variation. In r²SCAN the spin moments within atomic spheres are Fe ±2.24 μB.", "The easy axis is c. Spins at right angles to it, along a, cost 0.091 meV per magnetic atom more, so K = 0.60 MJ/m³, to within about 0.01 from the k-points and how they are summed.", "In meV per magnetic atom, the energy along a less that along c is made of +0.151 from spin–orbit coupling in second variation with smearing, +0.004 from removing the smearing and −0.064 from the dipolar fields between the atoms (without a sample's shape). Half the change in each element's spin–orbit energy is Fe +0.098, V +0.046, Ga +0.009. That splits what two elements cause together equally between them, and would add up to the first part if second order were exact.", "Orbital moments are means over a site's atoms, projected on orthogonalised (Löwdin) atomic orbitals, in second variation, and positive where parallel to the atom's spin.", "The dipolar part is summed over the spin density of the run without spin–orbit coupling. It leaves out each atom's field on itself, taking an atom to be all the points that lie nearest to it. With touching spheres as the atoms, it would be −0.061 meV per magnetic atom, in place of −0.064.", "In its projected form, r²SCAN sees the spin density only along the direction that is being tested, so a tilt of the spins away from that direction has no exchange field. Symmetry lets the spins cant when they lie along some of these directions. The projected form leaves out the energy of that canting, which can exceed the whole anisotropy, and reverse its sign.", "The finest k-mesh has 4,536 points. The directions' energies are summed on it by tetrahedra, which have no smearing but converge more slowly with the k-mesh. The density, the spin and orbital moments and the elements' shares have a Gaussian smearing of 0.1 eV. The PAW data and the cutoff, of 561 eV, are the defaults of the DFT code.", "The remaining notes are on the crystal's structure and ground state.", "Another structure of this formula, one from the Materials Project in space group Fm-3m, lies 60 meV per atom below the crystal."]}, "run_times": {"this_property": ["r²SCAN single point (8 atoms, 567 k-points, spin-polarised): 16 s on 4 vCPUs (Intel Xeon).", "NumPy and SciPy, dipolar sum over the spin density: 3 s on 4 vCPUs (Intel Xeon).", "r²SCAN single point with force-theorem magnetic anisotropy, continued from the converged state (8 atoms, 567 k-points, 4,536-point k-mesh for the non-self-consistent bands, spin-polarised): 2.8 min on 4 vCPUs (Intel Xeon).", "Together these used 12 vCPU-minutes."]}}